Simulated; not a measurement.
{"formula": "Y2O3", "space_group": "Ia-3", "property": "a dopant's or impurity's charge states, levels and formation energy", "of": {"defect": "Rh on Y's site", "site": ["Y", "8a", 0, 0, 0]}, "series": ["Guests on Y's site in Y2O3 (Ia-3)", "Rh on Y's site in different crystals"], "results": {"r²SCAN": {"method": {"name": "r²SCAN supercell at one k-point, searched from several starting structures in PBEsol, corrected for its size, and set against HSE06's band edges", "program": "VASP 6.6.1 for the supercells and the alignment of the band edges, and our DFT code for the host's permittivities, gap in HSE06 and competing phases, with our own scripts for the search, the relaxations and the size correction", "known_error": "As it's run here, against 33 measured levels of 4d and 5d metals on a site (21 in Si or Ge), this method was 0.18 eV off on average, or 14% of the gap (35% at worst), and mostly too high, where guessing mid-gap is 26% off. Any that it didn't find in the gap (5) count as at its edge. That passed our mark. The tests of the method as it's run here weren't blind: the calculation, and our rules for which values count, were refined after results on those cases had been seen, though nothing was fitted to them. Formation energies were checked only for 8 interstitial 3d metals in Si, and were 0.43 eV (16%) from measured ones on average, and mostly too low.", "formation_energies": "They are VASP's, and aren't shifted to our DFT code's, since no repeat in that code gave one. Only one of the host's elements is set by our DFT code's formation energy of the host. VASP's PAW files here are lighter, and on 247 binary compounds such files' formation energies differed from our DFT code's by 2% on average, but by up to 0.6 eV an ion in oxides."}, "values": {"stable_charges": null, "transition_levels": null, "formation_energy_with_fermi_level_at_valence_band_top_eV": null, "formation_energy_with_fermi_level_in_mid_gap_eV": null}}, "HSE06": {"method": {"name": "HSE06 supercell at one k-point, with the atoms relaxed from where r²SCAN left them after a search in PBEsol, and also from where the other hybrid did, and corrected for its size", "program": "Our DFT code, after the semilocal runs in VASP 6.6.1, with our own scripts for the search, the relaxations and the size correction", "known_error": "As it's run here, against 33 measured levels of 4d and 5d metals on a site (21 in Si or Ge), this method was 0.12 eV off on average, or 10% of the gap (32% at worst), and mostly too high, where guessing mid-gap is 26% off. Any that it didn't find in the gap (6) count as at its edge. That passed our mark. The tests of the method as it's run here weren't blind: the calculation, and our rules for which values count, were refined after results on those cases had been seen, though nothing was fitted to them."}, "values": {"stable_charges": null, "transition_levels": null}}, "DD-RSH-CAM": {"method": {"name": "DD-RSH-CAM supercell at one k-point, with the atoms relaxed from where r²SCAN left them after a search in PBEsol, and also from where the other hybrid did, and corrected for its size", "program": "Our DFT code, after the semilocal runs in VASP 6.6.1, with our own scripts for the search, the relaxations and the size correction", "known_error": "As it's run here, against 31 measured levels of 4d and 5d metals on a site (21 in Si or Ge), this method was 0.17 eV off on average, or 13% of the gap (32% at worst), and mostly too high, where guessing mid-gap is 25% off. Any that it didn't find in the gap (6) count as at its edge. That passed our mark. It gave no value for 2 more. The tests of the method as it's run here weren't blind: the calculation, and our rules for which values count, were refined after results on those cases had been seen, though nothing was fitted to them."}, "values": {"stable_charges": null, "transition_levels": null}}}, "explaining_quantities": {"about": "These are for the first supercell, and the charges that came out stable, except those whose energy is only an estimate. Each functional relaxes from the last one's structure, and stops once it's predicted to gain under 8 meV more (16 in r²SCAN, after its first step), so distances may be a few hundredths of an Å off its own minimum, or still the last one's. One k-point can split bonds that should be equal, by as much as 6% for a soft centre in a narrow gap, and so a splitting of that size doesn't show a real distortion. A guest's move off its site may be false too. Orbitals are Kohn–Sham ones at the supercell's one k-point, which misses the band edges, and count from that functional's own valence-band top with no correction for the cell's charge, so they aren't transition levels. The nearest atoms needn't all be bonded.", "host_band_edges_on_r²SCAN's_structure_with_the_mean_potentials_aligned": {"r²SCAN": {"valence_band_top_eV": 0.0, "conduction_band_bottom_eV": 4.67}, "HSE06": {"valence_band_top_eV": -0.74, "conduction_band_bottom_eV": 4.92}}, "r²SCAN": {"moments_and_shares": "within VASP's atomic spheres", "nearest_atoms_of_the_replaced_atom_Å": {"O": [2.28, 2.28, 2.28, 2.28, 2.28, 2.28]}, "by_charge": {"+3": {"is_settled": false, "no_atom_moved_in_this_functional": true, "nearest_atoms_Å": {"O": [1.98, 1.98, 1.98, 1.98, 1.98, 1.98]}, "guest_off_its_site_Å": 0.0, "largest_move_of_a_host_atom_Å": 0.34, "the_cell's_moment_μB": 3, "moment_on_the_guest_μB": 1.51, "highest_filled_orbital": {"eV": -0.11, "percent_on_the_guest": 0}, "lowest_empty_orbital": {"eV": 0.31, "percent_on_the_guest": 47}}, "+2": {"is_settled": false, "no_atom_moved_in_this_functional": true, "nearest_atoms_Å": {"O": [2.02, 2.02, 2.02, 2.02, 2.02, 2.02]}, "guest_off_its_site_Å": 0.0, "largest_move_of_a_host_atom_Å": 0.29, "the_cell's_moment_μB": 2, "moment_on_the_guest_μB": 1.32, "highest_filled_orbital": {"eV": 0.36, "percent_on_the_guest": 49}, "lowest_empty_orbital": {"eV": 0.8, "percent_on_the_guest": 61}}, "+1": {"is_settled": false, "no_atom_moved_in_this_functional": true, "nearest_atoms_Å": {"O": [2.07, 2.07, 2.07, 2.07, 2.07, 2.07]}, "guest_off_its_site_Å": 0.0, "largest_move_of_a_host_atom_Å": 0.23, "the_cell's_moment_μB": 1, "moment_on_the_guest_μB": 0.79, "highest_filled_orbital": {"eV": 0.92, "percent_on_the_guest": 63}, "lowest_empty_orbital": {"eV": 1.35, "percent_on_the_guest": 70}}, "0": {"is_settled": false, "no_atom_moved_in_this_functional": true, "nearest_atoms_Å": {"O": [2.14, 2.14, 2.14, 2.14, 2.14, 2.15]}, "guest_off_its_site_Å": 0.0, "largest_move_of_a_host_atom_Å": 0.15, "the_cell's_moment_μB": 0, "highest_filled_orbital": {"eV": 1.44, "percent_on_the_guest": 73}, "lowest_empty_orbital": {"eV": 3.81, "percent_on_the_guest": 64}}, "-1": {"is_settled": false, "no_atom_moved_in_this_functional": true, "nearest_atoms_Å": {"O": [2.19, 2.19, 2.19, 2.19, 2.52, 2.52]}, "guest_off_its_site_Å": 0.0, "largest_move_of_a_host_atom_Å": 0.24, "the_cell's_moment_μB": 1, "moment_on_the_guest_μB": 0.87, "highest_filled_orbital": {"eV": 2.34, "percent_on_the_guest": 70}, "lowest_empty_orbital": {"eV": 3.82, "percent_on_the_guest": 67}}, "-2": {"is_settled": false, "no_atom_moved_in_this_functional": true, "nearest_atoms_Å": {"O": [2.45, 2.46, 2.46, 2.46, 2.46, 2.46]}, "guest_off_its_site_Å": 0.0, "largest_move_of_a_host_atom_Å": 0.18, "the_cell's_moment_μB": 2, "moment_on_the_guest_μB": 1.78, "highest_filled_orbital": {"eV": 2.73, "percent_on_the_guest": 89}, "lowest_empty_orbital": {"percent_on_the_guest": 5}}, "-3": {"is_settled": false, "nearest_atoms_Å": {"O": [2.04, 2.04, 2.92, 2.96], "Y": [2.87, 3.0]}, "guest_off_its_site_Å": 1.25, "largest_move_of_a_host_atom_Å": 0.45, "the_cell's_moment_μB": 1, "moment_on_the_guest_μB": 1.01, "highest_filled_orbital": {"eV": 2.71, "percent_on_the_guest": 82}, "lowest_empty_orbital": {"eV": 3.96, "percent_on_the_guest": 84}}, "-4": {"is_settled": false, "nearest_atoms_Å": {"O": [2.08, 2.11, 2.81], "Y": [2.75, 2.84, 2.97]}, "guest_off_its_site_Å": 1.37, "largest_move_of_a_host_atom_Å": 0.42, "the_cell's_moment_μB": 0, "highest_filled_orbital": {"eV": 3.51, "percent_on_the_guest": 85}, "lowest_empty_orbital": {"eV": 5.11, "percent_on_the_guest": 4}}}}, "HSE06": {"moments_and_shares": "Hirshfeld's and Voronoi's, in our DFT code", "nearest_atoms_of_the_replaced_atom_Å": {"O": [2.28, 2.28, 2.28, 2.28, 2.28, 2.28]}, "by_charge": {"+4": {"is_settled": false, "nearest_atoms_Å": {"O": [1.94, 1.94, 1.95, 1.95, 1.95, 1.95]}, "guest_off_its_site_Å": 0.0, "largest_move_of_a_host_atom_Å": 0.38, "the_cell's_moment_μB": 4, "moment_on_the_guest_μB": 1.61, "highest_filled_orbital": {"eV": -0.03, "percent_on_the_guest": 0}, "lowest_empty_orbital": {"eV": 1.26, "percent_on_the_guest": 1}}, "+3": {"is_settled": false, "nearest_atoms_Å": {"O": [1.93, 1.93, 1.94, 1.94, 1.94, 1.94]}, "guest_off_its_site_Å": 0.0, "largest_move_of_a_host_atom_Å": 0.38, "the_cell's_moment_μB": 3, "moment_on_the_guest_μB": 1.6, "highest_filled_orbital": {"eV": -0.12, "percent_on_the_guest": 0}, "lowest_empty_orbital": {"eV": 1.29, "percent_on_the_guest": 48}}, "+2": {"is_settled": false, "nearest_atoms_Å": {"O": [1.99, 1.99, 1.99, 1.99, 1.99, 1.99]}, "guest_off_its_site_Å": 0.0, "largest_move_of_a_host_atom_Å": 0.32, "the_cell's_moment_μB": 2, "moment_on_the_guest_μB": 1.29, "highest_filled_orbital": {"eV": 0.16, "percent_on_the_guest": 30}, "lowest_empty_orbital": {"eV": 1.92, "percent_on_the_guest": 58}}, "+1": {"is_settled": false, "nearest_atoms_Å": {"O": [2.06, 2.06, 2.06, 2.06, 2.06, 2.06]}, "guest_off_its_site_Å": 0.0, "largest_move_of_a_host_atom_Å": 0.24, "the_cell's_moment_μB": 1, "moment_on_the_guest_μB": 0.77, "highest_filled_orbital": {"eV": 0.62, "percent_on_the_guest": 48}, "lowest_empty_orbital": {"eV": 2.7, "percent_on_the_guest": 68}}, "0": {"is_settled": false, "no_atom_moved_in_this_functional": true, "nearest_atoms_Å": {"O": [2.14, 2.14, 2.14, 2.14, 2.14, 2.15]}, "guest_off_its_site_Å": 0.0, "largest_move_of_a_host_atom_Å": 0.15, "the_cell's_moment_μB": 0, "highest_filled_orbital": {"eV": 1.07, "percent_on_the_guest": 60}, "lowest_empty_orbital": {"eV": 5.09, "percent_on_the_guest": 54}}, "-1": {"is_settled": false, "nearest_atoms_Å": {"O": [2.19, 2.2, 2.2, 2.2, 2.53, 2.53]}, "guest_off_its_site_Å": 0.0, "largest_move_of_a_host_atom_Å": 0.25, "the_cell's_moment_μB": 1, "moment_on_the_guest_μB": 0.84, "highest_filled_orbital": {"eV": 2.08, "percent_on_the_guest": 56}, "lowest_empty_orbital": {"eV": 5.19, "percent_on_the_guest": 58}}, "-2": {"is_settled": false, "nearest_atoms_Å": {"O": [2.48, 2.48, 2.48, 2.48, 2.48, 2.48]}, "guest_off_its_site_Å": 0.0, "largest_move_of_a_host_atom_Å": 0.21, "the_cell's_moment_μB": 2, "moment_on_the_guest_μB": 1.74, "highest_filled_orbital": {"eV": 2.56, "percent_on_the_guest": 86}, "lowest_empty_orbital": {"eV": 6.07, "percent_on_the_guest": 3}}, "-3": {"is_settled": false, "nearest_atoms_Å": {"O": [2.04, 2.05, 2.93, 2.98], "Y": [2.86, 3.0]}, "guest_off_its_site_Å": 1.25, "largest_move_of_a_host_atom_Å": 0.46, "the_cell's_moment_μB": 1, "moment_on_the_guest_μB": 0.93, "highest_filled_orbital": {"eV": 2.99, "percent_on_the_guest": 62}, "lowest_empty_orbital": {"eV": 5.62, "percent_on_the_guest": 74}}, "-4": {"is_settled": false, "nearest_atoms_Å": {"O": [2.08, 2.11, 2.85], "Y": [2.73, 2.83, 2.96]}, "guest_off_its_site_Å": 1.39, "largest_move_of_a_host_atom_Å": 0.45, "the_cell's_moment_μB": 0, "highest_filled_orbital": {"eV": 3.67, "percent_on_the_guest": 67}, "lowest_empty_orbital": {"eV": 6.12, "percent_on_the_guest": 2}}}}, "DD-RSH-CAM": {"moments_and_shares": "Hirshfeld's and Voronoi's, in our DFT code", "nearest_atoms_of_the_replaced_atom_Å": {"O": [2.28, 2.28, 2.28, 2.28, 2.28, 2.28]}, "by_charge": {"+4": {"is_settled": false, "nearest_atoms_Å": {"O": [1.9, 1.91, 1.92, 1.92, 1.92, 1.93]}, "guest_off_its_site_Å": 0.0, "largest_move_of_a_host_atom_Å": 0.41, "the_cell's_moment_μB": 4, "moment_on_the_guest_μB": 1.86, "highest_filled_orbital": {"eV": -0.03, "percent_on_the_guest": 0}, "lowest_empty_orbital": {"eV": 3.07, "percent_on_the_guest": 54}}, "+2": {"is_settled": false, "nearest_atoms_Å": {"O": [1.97, 1.97, 1.97, 1.97, 1.98, 1.98]}, "guest_off_its_site_Å": 0.0, "largest_move_of_a_host_atom_Å": 0.33, "the_cell's_moment_μB": 2, "moment_on_the_guest_μB": 1.51, "highest_filled_orbital": {"eV": -0.01, "percent_on_the_guest": 13}, "lowest_empty_orbital": {"eV": 3.81, "percent_on_the_guest": 64}}, "+1": {"is_settled": false, "nearest_atoms_Å": {"O": [2.05, 2.05, 2.05, 2.05, 2.05, 2.05]}, "guest_off_its_site_Å": 0.0, "largest_move_of_a_host_atom_Å": 0.25, "the_cell's_moment_μB": 1, "moment_on_the_guest_μB": 0.91, "highest_filled_orbital": {"eV": 0.25, "percent_on_the_guest": 35}, "lowest_empty_orbital": {"eV": 4.8, "percent_on_the_guest": 74}}, "0": {"is_settled": false, "nearest_atoms_Å": {"O": [2.13, 2.13, 2.13, 2.13, 2.13, 2.13]}, "guest_off_its_site_Å": 0.0, "largest_move_of_a_host_atom_Å": 0.16, "the_cell's_moment_μB": 0, "highest_filled_orbital": {"eV": 0.68, "percent_on_the_guest": 52}, "lowest_empty_orbital": {"eV": 7.03, "percent_on_the_guest": 50}}, "-1": {"is_settled": false, "nearest_atoms_Å": {"O": [2.2, 2.2, 2.2, 2.2, 2.53, 2.53]}, "guest_off_its_site_Å": 0.0, "largest_move_of_a_host_atom_Å": 0.25, "the_cell's_moment_μB": 1, "moment_on_the_guest_μB": 0.88, "highest_filled_orbital": {"eV": 1.75, "percent_on_the_guest": 48}, "lowest_empty_orbital": {"eV": 7.07, "percent_on_the_guest": 55}}, "-2": {"is_settled": false, "nearest_atoms_Å": {"O": [2.5, 2.5, 2.51, 2.51, 2.51, 2.51]}, "guest_off_its_site_Å": 0.0, "largest_move_of_a_host_atom_Å": 0.23, "the_cell's_moment_μB": 2, "moment_on_the_guest_μB": 1.79, "highest_filled_orbital": {"eV": 2.51, "percent_on_the_guest": 87}, "lowest_empty_orbital": {"eV": 7.52, "percent_on_the_guest": 3}}, "-3": {"is_settled": false, "nearest_atoms_Å": {"O": [2.05, 2.06, 2.94, 3.04], "Y": [2.88, 3.0]}, "guest_off_its_site_Å": 1.24, "largest_move_of_a_host_atom_Å": 0.51, "the_cell's_moment_μB": 1, "moment_on_the_guest_μB": 1.02, "highest_filled_orbital": {"eV": 3.66, "percent_on_the_guest": 63}, "lowest_empty_orbital": {"eV": 7.58, "percent_on_the_guest": 3}}, "-4": {"is_settled": false, "nearest_atoms_Å": {"O": [2.07, 2.1, 2.86], "Y": [2.74, 2.82, 2.97]}, "guest_off_its_site_Å": 1.39, "largest_move_of_a_host_atom_Å": 0.5, "the_cell's_moment_μB": 0, "highest_filled_orbital": {"eV": 4.28, "percent_on_the_guest": 61}, "lowest_empty_orbital": {"eV": 7.59, "percent_on_the_guest": 2}}}}}, "structure": {"host": {"relaxed_in": "r²SCAN", "relaxed_by": "our DFT code", "cell": {"a": 10.609}, "sites": [["Y", "8a", 0, 0, 0], ["Y", "24d", 0.2826, 0, 0.25], ["O", "48e", 0.0983, 0.1408, 0.6299]], "starting_structure": "a measured one from the Crystallography Open Database"}, "defect_in_r²SCAN": {"supercell_vectors_Å": [[0.0, 0.0, -10.609], [0.0, 10.609, 0.0], [10.609, 0.0, 0.0]], "the_16_nearest_atoms_from_the_guest_by_charge_Å": {"+3, not settled": [["O", -0.79, 1.32, 1.25], ["O", 0.79, -1.32, -1.25], ["O", 1.32, 1.25, -0.8], ["O", 1.25, -0.8, 1.32], ["O", -1.32, -1.25, 0.8], ["O", -1.25, 0.8, -1.32], ["Y", 0.02, -2.66, 2.29], ["Y", 2.66, -2.29, -0.02], ["Y", -0.02, 2.66, -2.29], ["Y", -2.29, -0.02, 2.66], ["Y", -2.66, 2.29, 0.02], ["Y", 2.29, 0.02, -2.66], ["Y", 3.01, 0.06, 2.67], ["Y", 2.67, 3.01, 0.06], ["Y", -2.67, -3.01, -0.06], ["Y", 0.06, 2.67, 3.01]], "+2, not settled": [["O", 1.27, -0.84, 1.33], ["O", 1.33, 1.26, -0.84], ["O", -1.26, 0.83, -1.33], ["O", -1.33, -1.27, 0.83], ["O", -0.84, 1.34, 1.27], ["O", 0.84, -1.33, -1.27], ["Y", -2.27, -0.02, 2.64], ["Y", -2.64, 2.27, 0.02], ["Y", 0.02, -2.64, 2.27], ["Y", 2.64, -2.27, -0.02], ["Y", -0.02, 2.64, -2.28], ["Y", 2.28, 0.02, -2.65], ["Y", -2.66, -3.0, -0.06], ["Y", 0.06, 2.66, 3.0], ["Y", 3.0, 0.06, 2.66], ["Y", -3.0, -0.05, -2.66]], "+1, not settled": [["O", -0.89, 1.36, 1.29], ["O", 1.29, -0.89, 1.36], ["O", 1.36, 1.29, -0.89], ["O", -1.36, -1.29, 0.88], ["O", 0.88, -1.36, -1.29], ["O", -1.29, 0.88, -1.36], ["Y", -2.26, -0.02, 2.62], ["Y", -2.63, 2.26, 0.02], ["Y", 2.62, -2.26, -0.02], ["Y", 0.02, -2.63, 2.26], ["Y", -0.02, 2.62, -2.26], ["Y", 2.26, 0.02, -2.63], ["Y", 2.98, 0.04, 2.64], ["Y", 2.64, 2.98, 0.04], ["Y", 0.04, 2.64, 2.98], ["Y", -2.99, -0.04, -2.65]], "0, not settled": [["O", -0.93, 1.4, 1.32], ["O", 1.32, -0.93, 1.4], ["O", -1.4, -1.32, 0.94], ["O", 1.4, 1.32, -0.93], ["O", -1.32, 0.94, -1.41], ["O", 0.94, -1.4, -1.32], ["Y", -2.25, -0.02, 2.61], ["Y", -2.6, 2.25, 0.02], ["Y", 0.02, -2.61, 2.25], ["Y", -0.01, 2.61, -2.25], ["Y", 2.25, 0.02, -2.61], ["Y", 2.61, -2.25, -0.02], ["Y", -2.63, -2.97, -0.03], ["Y", -2.97, -0.03, -2.63], ["Y", -0.03, -2.63, -2.98], ["Y", 2.98, 0.03, 2.63]], "-1, not settled": [["O", -1.36, 0.98, -1.41], ["O", -1.45, -1.31, 0.99], ["O", 1.36, -0.98, 1.41], ["O", 1.45, 1.31, -0.98], ["O", 1.18, -1.65, -1.49], ["O", -1.17, 1.66, 1.49], ["Y", -0.01, 2.59, -2.24], ["Y", 0.01, -2.58, 2.25], ["Y", 2.27, -0.04, -2.61], ["Y", -2.26, 0.04, 2.61], ["Y", -2.63, 2.29, 0.03], ["Y", 2.64, -2.29, -0.02], ["Y", -2.62, -2.96, -0.02], ["Y", -2.97, -0.02, -2.62], ["Y", 2.62, 2.97, 0.02], ["Y", 2.97, 0.02, 2.62]], "-2, not settled": [["O", 1.45, -1.15, 1.61], ["O", -1.46, 1.15, -1.61], ["O", 1.61, 1.45, -1.16], ["O", -1.62, -1.45, 1.15], ["O", -1.16, 1.62, 1.45], ["O", 1.15, -1.62, -1.46], ["Y", -0.02, -2.61, 2.27], ["Y", -2.28, 0.02, 2.61], ["Y", 2.61, -2.28, 0.02], ["Y", 0.01, 2.61, -2.28], ["Y", 2.27, -0.02, -2.62], ["Y", -2.61, 2.28, -0.02], ["Y", 2.98, 0.0, 2.63], ["Y", 2.63, 2.98, 0.0], ["Y", 0.0, 2.64, 2.98], ["Y", -2.98, 0.0, -2.64]], "-3, not settled": [["O", 0.52, 1.15, -1.6], ["O", 0.25, -1.52, 1.34], ["Y", 1.85, -0.23, 2.19], ["O", 0.14, -2.14, -1.98], ["O", -2.39, 1.36, 1.1], ["Y", 1.47, -2.59, -0.37], ["Y", 1.5, 2.65, -0.33], ["O", 2.84, 1.14, 0.63], ["Y", 1.15, -0.41, -3.01], ["O", -2.85, -1.86, 0.86], ["O", -2.65, 0.92, -2.12], ["O", 0.27, 0.72, 3.49], ["Y", -1.1, 2.27, 2.54], ["O", -0.09, 3.56, 1.0], ["O", 2.86, -1.36, -1.92], ["Y", -1.13, 2.3, -2.7]], "-4, not settled": [["O", 0.32, 1.29, -1.6], ["O", 0.12, -1.52, 1.45], ["Y", 1.67, -0.16, 2.18], ["O", -0.04, -2.08, -1.89], ["Y", 1.32, -2.5, -0.28], ["Y", 1.31, 2.65, -0.24], ["Y", 0.99, -0.34, -2.89], ["O", 2.76, 1.24, 0.69], ["O", -2.59, 1.47, 1.18], ["O", 2.73, -1.33, -1.91], ["O", 0.12, 0.77, 3.55], ["O", -2.84, 0.99, -2.07], ["O", 3.05, -1.74, 1.05], ["O", -3.04, -1.82, 0.94], ["Y", -1.24, 2.31, 2.59], ["Y", -1.3, 2.37, -2.64]]}}}, "notes": {"on all the methods": ["Charges from +4 to −4 were calculated, in a supercell of 80 atoms whose images lie 10.6 Å apart. There, at one mean-value k-point, away from Γ, VASP relaxed 97 defect structures with PBEsol, and then, with r²SCAN, the best at each charge that the defect held. A relaxation stops, often at its first step in the second functional, once it is predicted to gain under 4 meV more in the first or 8 meV in the second (16 after its first step), and that gain is counted. One that runs out of steps may have up to 50 meV left. The size correction (after Kumagai and Oba) uses a static permittivity of 12.8. Each of two sites of Y had its own search through the charges. The numbers here are for the site Y1, on which the defect costs least in PBEsol at a charge of 0.", "The levels on the other site are only for information, and are from r²SCAN's energies, counted from HSE06's valence-band top.", "An electron that might trap itself beside it wasn't sought.", "Only the nearest neighbours are listed, so longer bonds may be left out.", "An element's sites are numbered in the order in which the structure lists them.", "Every value leaves out spin–orbit coupling, which in r²SCAN hardly changes the host's gap.", "The host was relaxed with its symmetry kept. On a coarser k-mesh that both codes took, VASP's gap with the supercell's PAW files differs from our DFT code's in HSE06 by −0.007 eV (−0.1%), and in DD-RSH-CAM by −0.018 eV (−0.3%).", "DD-RSH-CAM's share of exact exchange comes from the electronic permittivity in r²SCAN, and wasn't made self-consistent. Fitted to the screening in the random-phase approximation on r²SCAN's bands, its inverse range is 1.37 Å⁻¹.", "The search can miss a lower structure. In the quickest 59 settled defects of a random sample, twelve further random starting structures at each charge that they held lowered the least energy at some Fermi level by over 0.1 eV in 8, in r²SCAN's first supercell, and by up to 1.3 eV (26% of that gap). This record's search had no such random structures.", "To scale any error here, 0.1 eV is 1.8% of this crystal's gap in HSE06. The tests and other runs of ours that the methods' notes cite mostly used earlier builds of the programs."], "on r²SCAN": ["At a charge of +4, HSE06's search found another spin lower, by up to 1.26 eV. That may not have been run or counted in r²SCAN, so its energy there may be too high, and a level wrong or missing.", "The band edges are HSE06's, by our DFT code, 5.7 eV apart, with the top placed by VASP. Aligned by the mean electrostatic potential, HSE06's valence-band top lies 0.74 eV below r²SCAN's, and its conduction-band bottom 0.24 eV above r²SCAN's, whose gap is 4.67 eV with the supercell's settings. Unless it is said below, a deep level stays put while those edges move, so its depth changes by that edge's shift.", "The defect's levels aren't settled, since at a charge of −3 a run didn't finish or didn't settle.", "The study goes on without counting those runs of the defect, so none of the numbers below is settled. As the Fermi level rises through the gap, the defect's charge goes from +3 to +2, then +1, then 0, then −1, then −2, then −3, then −4. (+3/+2) lies 0.54 eV above the valence-band top and 5.11 eV below the conduction-band bottom. (+2/+1) lies 1.25 eV above the valence-band top and 4.41 eV below the conduction-band bottom. (+1/0) lies 1.97 eV above the valence-band top and 3.68 eV below the conduction-band bottom. (0/−1) lies 3.88 eV above the valence-band top and 1.77 eV below the conduction-band bottom. (−1/−2) lies 4.15 eV above the valence-band top and 1.50 eV below the conduction-band bottom. (−2/−3) lies 5.10 eV above the valence-band top and 0.56 eV below the conduction-band bottom. (−3/−4) lies 5.27 eV above the valence-band top and 0.39 eV below the conduction-band bottom.", "At a charge of 0, it has 6 O at 2.14 Å, where Y had 6 O at 2.28 Å. At a charge of −1, with one unpaired electron and 84% of the atoms' spin on one Rh, it has 6 O at 2.19 to 2.52 Å, where Y had 6 O at 2.28 Å. At a charge of +1, with one unpaired electron and 76% of the atoms' spin on one Rh, it has 6 O at 2.07 Å, where Y had 6 O at 2.28 Å. At a charge of +2, with two unpaired electrons and 66% of the atoms' spin on one Rh, it has 6 O at 2.02 Å, where Y had 6 O at 2.28 Å. At a charge of −2, with two unpaired electrons and 88% of the atoms' spin on one Rh, it has 6 O at 2.46 Å, where Y had 6 O at 2.28 Å.", "Formation energy, not settled: 1.25 eV with the Fermi level in mid-gap (−2.51 eV at the valence-band top and −2.97 eV at the conduction-band bottom), under the conditions of growth that favour the defect most, with chemical potentials, counted from the elements at 0 K, of 0.00 eV for Rh and −7.15 eV for Y, in equilibrium with solid YRhO₃ from the Materials Project. Where the energy is below zero, the defect would form until it had moved the Fermi level.", "At a charge of +1 the defect can capture an electron from the conduction-band bottom, which frees 3.68 eV. Its luminescence isn't settled, since its levels aren't, so these numbers are only for information. The atoms then move, by 1.1 amu^½ Å in mass-weighted distance, and give 0.79 eV to phonons, so the emission peaks at 2.89 eV. Of that relaxation, 0.34 eV is the correction for the cell's size, mostly for the ions' polarisation beyond it. The motion and its forces are only those within the cell. By the forces that set off that motion, the phonons' mean energy is 67 meV, and so the Huang–Rhys factor is 12. That makes the band 0.54 eV wide at half its height in the cold, and 0.58 eV at 300 K. The two states' parabolas cross 2.6 eV up, which is the classical barrier to capture without light. Any error in HSE06's gap passes into these energies.", "At a charge of −3 at least one starting structure didn't settle, or moved atoms too far out for this cell, and is left out. Where Rh has a partly filled d or f shell, its levels are less sure, since r²SCAN misplaces such a shell. At a charge of +4 a state with four unpaired electrons lay lowest in PBEsol, but had some of its charge in a band. So the one that was kept, with no unpaired electrons, may be an excited state, and that charge more stable than it seems.", "The chemical potentials rest on energies at 0 K in r²SCAN, by our DFT code, of the elements, the host and any competing phases, each relaxed within its symmetry and searched for lower magnetic states in small cells. Those phases were picked from lists of known and predicted crystals by earlier calculations and learned potentials' estimates, so one may have been missed. Unmeasured cells that seem to be only the host with a little of the guest weren't counted.", "The formation energy depends only on the difference between the two chemical potentials, and other pairs may give the same.", "The potentials depend on a compound of which our lists have no measured structure. If it isn't really so stable, the defect would usually cost less."], "on HSE06": ["The defect's levels aren't settled, since at a charge of −3 a run didn't finish or didn't settle. The study goes on without counting those runs of the defect, so none of the numbers below is settled.", "Our DFT code then relaxed the perfect cell and eleven of the defect's structures in HSE06, on the same lattice. The perfect cell's atoms hardly moved. The valence-band top and the gap of 5.65 eV are HSE06's by our DFT code for the crystal's own cell, whose atoms were relaxed likewise, but on a k-mesh and with its symmetry kept. That hardly changed the gap.", "At each structure's end our DFT code searched for a lower electronic state, with the net spin free. The atoms were held in that search, so it can miss a state that is lower only once they have moved. At a charge of +4 the state that counts is that search's, with four unpaired electrons, and lies 1.26 eV below the state with no net spin from which the search began, which is part of its gain on relaxing.", "At a charge of +4 the defect was also relaxed from the structure and spin that it has in DD-RSH-CAM, which gave no clearly lower state that it holds tightly.", "As the Fermi level rises through the gap, the defect's charge goes from +4 to +3, then +2, then +1, then 0, then −1, then −2, then −3, then −4. (+4/+3) lies 0.04 eV above the valence-band top and 5.62 eV below the conduction-band bottom. (+3/+2) lies 0.09 eV above the valence-band top and 5.56 eV below the conduction-band bottom. (+2/+1) lies 0.86 eV above the valence-band top and 4.79 eV below the conduction-band bottom. (+1/0) lies 1.76 eV above the valence-band top and 3.90 eV below the conduction-band bottom. (0/−1) lies 3.72 eV above the valence-band top and 1.93 eV below the conduction-band bottom. (−1/−2) lies 4.07 eV above the valence-band top and 1.58 eV below the conduction-band bottom. (−2/−3) lies 5.16 eV above the valence-band top and 0.50 eV below the conduction-band bottom. (−3/−4) lies 5.39 eV above the valence-band top and 0.26 eV below the conduction-band bottom.", "Counting from the valence-band top, the study from r²SCAN's energies, in the same gap, has (+3/+2) at 0.54 eV; (+2/+1) at 1.25 eV; (+1/0) at 1.97 eV; (0/−1) at 3.88 eV; (−1/−2) at 4.15 eV; (−2/−3) at 5.10 eV; (−3/−4) at 5.27 eV.", "At a charge of 0, it has 6 O at 2.14 Å, where Y had 6 O at 2.28 Å. At a charge of +1, with one unpaired electron and 78% of the atoms' spin on one Rh, it has 6 O at 2.06 Å, where Y had 6 O at 2.28 Å. At a charge of −1, with one unpaired electron and 84% of the atoms' spin on one Rh, it has 6 O at 2.19 to 2.53 Å, where Y had 6 O at 2.28 Å. At a charge of +2, with two unpaired electrons and 65% of the atoms' spin on one Rh, it has 6 O at 1.99 Å, where Y had 6 O at 2.28 Å. At a charge of −2, with two unpaired electrons and 87% of the atoms' spin on one Rh, it has 6 O at 2.48 Å, where Y had 6 O at 2.28 Å.", "The defect's own relaxation in HSE06 gained 1.44 eV at +4, 0.11 eV at +3, 0.04 eV at +2, 0.02 eV at +1, 0.00 eV at 0, 0.00 eV at −1, 0.02 eV at −2, 0.01 eV at −3 and 0.02 eV at −4.", "At a charge of −1 the defect can capture a hole from the valence-band top, which frees 3.72 eV. Its luminescence isn't settled, since its levels aren't, so these numbers are only for information. The atoms then move, by 2.8 amu^½ Å in mass-weighted distance, and give 1.71 eV to phonons, so the emission peaks at 2.01 eV. Of that relaxation, 0.34 eV is the correction for the cell's size, mostly for the ions' polarisation beyond it. The motion and its forces are only those within the cell. By the forces that set off that motion, the phonons' mean energy is 46 meV, and so the Huang–Rhys factor is 38. That makes the band 0.66 eV wide at half its height in the cold, and 0.78 eV at 300 K. The two states' parabolas cross 0.59 eV up, which is the classical barrier to capture without light. Any error in HSE06's gap passes into these energies.", "At a charge of −3 at least one starting structure didn't settle, or moved atoms too far out for this cell, and is left out. Where Rh has a partly filled d or f shell, its levels are less sure, since its starting structures and spins come from semilocal functionals, and a hybrid too can misplace such a shell. That near the valence-band top, and at so high a charge, (+4/+3) and (+3/+2) may not lie in the gap at all, given the error of the correction for the cell's size. That near the conduction-band bottom, and at so high a charge, (−3/−4) may not lie in the gap at all, given the error of the correction for the cell's size."], "on DD-RSH-CAM": ["The defect's levels aren't settled, since at a charge of −3 a run didn't finish or didn't settle. The study goes on without counting those runs of the defect, so none of the numbers below is settled.", "Our DFT code then relaxed the perfect cell and eleven of the defect's structures in DD-RSH-CAM, on the same lattice. The perfect cell's atoms moved by up to 0.01 Å, which gained 0.03 eV, and the defect's structures were given the same moves beforehand. The valence-band top and the gap of 7.08 eV are DD-RSH-CAM's by our DFT code for the crystal's own cell, whose atoms were relaxed likewise, but on a k-mesh and with its symmetry kept. That hardly changed the gap. DD-RSH-CAM's share of exact exchange falls from 100% at short range to 27% at long range, which is the inverse of the crystal's electronic permittivity, and is half way between at 0.3 Å.", "At each structure's end our DFT code searched for a lower electronic state, with the net spin free. The atoms were held in that search, so it can miss a state that is lower only once they have moved. For the states that count it found none more than 0.03 eV lower.", "At a charge of +4 the defect was also relaxed from the structure and spin that it has in HSE06, which gave no clearly lower state that it holds tightly.", "As the Fermi level rises through the gap, the defect's charge goes from +4 to +2, then +1, then 0, then −1, then −2, then −3, then −4. (+4/+2) lies 0.98 eV above the valence-band top and 6.10 eV below the conduction-band bottom. It takes more than one electron at once (negative U), and there the charge +3 lies 0.34 eV higher. (+2/+1) lies 1.52 eV above the valence-band top and 5.56 eV below the conduction-band bottom. (+1/0) lies 2.53 eV above the valence-band top and 4.55 eV below the conduction-band bottom. (0/−1) lies 4.44 eV above the valence-band top and 2.64 eV below the conduction-band bottom. (−1/−2) lies 4.82 eV above the valence-band top and 2.26 eV below the conduction-band bottom. (−2/−3) lies 6.69 eV above the valence-band top and 0.39 eV below the conduction-band bottom. (−3/−4) lies 6.71 eV above the valence-band top and 0.37 eV below the conduction-band bottom.", "Counting from the valence-band top, the study from r²SCAN's energies, in HSE06's gap of 5.7 eV, has (+3/+2) at 0.54 eV; (+2/+1) at 1.25 eV; (+1/0) at 1.97 eV; (0/−1) at 3.88 eV; (−1/−2) at 4.15 eV; (−2/−3) at 5.10 eV; (−3/−4) at 5.27 eV. That puts (+3/+2) 5.11 eV, (+2/+1) 4.41 eV, (+1/0) 3.68 eV, (0/−1) 1.77 eV, (−1/−2) 1.50 eV, (−2/−3) 0.56 eV and (−3/−4) 0.39 eV below HSE06's conduction-band bottom.", "At a charge of 0, it has 6 O at 2.13 Å, where Y had 6 O at 2.28 Å. At a charge of +1, with one unpaired electron and 91% of the atoms' spin on one Rh, it has 6 O at 2.05 Å, where Y had 6 O at 2.28 Å. At a charge of −1, with one unpaired electron and 85% of the atoms' spin on one Rh, it has 6 O at 2.20 to 2.53 Å, where Y had 6 O at 2.28 Å. At a charge of +2, with two unpaired electrons and 76% of the atoms' spin on one Rh, it has 6 O at 1.98 Å, where Y had 6 O at 2.28 Å. At a charge of −2, with two unpaired electrons and 89% of the atoms' spin on one Rh, it has 6 O at 2.50 Å, where Y had 6 O at 2.28 Å.", "The defect's own relaxation in DD-RSH-CAM gained 1.21 eV at +4, 0.33 eV at +3, 0.13 eV at +2, 0.04 eV at +1, 0.01 eV at 0, 0.01 eV at −1, 0.04 eV at −2, 0.05 eV at −3 and 0.06 eV at −4.", "At a charge of −1 the defect can capture a hole from the valence-band top, which frees 4.44 eV. Its luminescence isn't settled, since its levels aren't, so these numbers are only for information. The atoms then move, by 3.0 amu^½ Å in mass-weighted distance, and give 1.89 eV to phonons, so the emission peaks at 2.55 eV. Of that relaxation, 0.35 eV is the correction for the cell's size, mostly for the ions' polarisation beyond it. The motion and its forces are only those within the cell. By the forces that set off that motion, the phonons' mean energy is 47 meV, and so the Huang–Rhys factor is 40. That makes the band 0.70 eV wide at half its height in the cold, and 0.83 eV at 300 K. The two states' parabolas cross 0.86 eV up, which is the classical barrier to capture without light. Any error in DD-RSH-CAM's gap passes into these energies.", "At a charge of −3 at least one starting structure didn't settle, or moved atoms too far out for this cell, and is left out. Where Rh has a partly filled d or f shell, its levels are less sure, since its starting structures and spins come from semilocal functionals, and a hybrid too can misplace such a shell.", "No charge more positive than +4 was calculated, though it may reach one, so a level may be missing, and the formation energy too high."]}, "run_times": ["HSE06 single point, with a search for lower states, in our DFT code (80 atoms): 388 s on 8 vCPUs (AMD EPYC).", "HSE06 relaxation, with a search for lower states, in our DFT code (80 atoms): 232 s on 8 vCPUs (AMD EPYC).", "HSE06 band edges of the host in our DFT code (40 atoms): 54 s on 16 vCPUs (AMD EPYC).", "HSE06 relaxation of the host's own cell in our DFT code (40 atoms): 318 s on 8 vCPUs (Intel Xeon).", "HSE06 band edges of the host in our DFT code (40 atoms): 151 s on 8 vCPUs (Intel Xeon).", "HSE06 relaxation, with a search for lower states, in our DFT code, 11 runs (80 atoms): 22 to 85 s each on one H200.", "DD-RSH-CAM single point, with a search for lower states, in our DFT code (80 atoms): 528 s on 8 vCPUs (AMD EPYC).", "DD-RSH-CAM relaxation, with a search for lower states, in our DFT code (80 atoms): 414 s on 8 vCPUs (AMD EPYC).", "DD-RSH-CAM band edges of the host in our DFT code (40 atoms): 93 s on 16 vCPUs (AMD EPYC).", "DD-RSH-CAM relaxation of the host's own cell in our DFT code (40 atoms): 278 s on 8 vCPUs (AMD EPYC).", "DD-RSH-CAM band edges of the host in our DFT code (40 atoms): 675 s on 8 vCPUs (Intel Xeon).", "DD-RSH-CAM relaxation, with a search for lower states, in our DFT code, 12 runs (80 atoms): 21 to 158 s each on one H200.", "HSE06 single point, with a search for lower states, in our DFT code (80 atoms): 11 s on one H200.", "DD-RSH-CAM single point, with a search for lower states, in our DFT code (80 atoms): 17 s on one H200."]}